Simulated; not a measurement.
{"formula": "TaMnSi", "space_group": "Pnma", "property": "plasma frequency and Fermi velocity", "method": {"name": "r²SCAN", "program": "The DFT code and BoltzTraP2 26.3.1", "known_error": "In our tests on 28 metals, its plasma frequencies missed the measured ones by 13% in the median and were mostly too high, most of all in the magnets Fe and FeSn, at 1.7 and 2.6 times the measured."}, "notes": ["BoltzTraP2 interpolated the bands from 1408 irreducible k-points. The sums over the Fermi surface are at 300 K, without spin–orbit coupling. The plasma frequency is Drude's, unscreened. All electrons are taken to have one mean free path λ, which isn't calculated. Correlations that make electrons heavier are left out.", "These are the figures of the magnetic order that is given, and can change much with that order.", "The remaining notes are on the crystal's structure and ground state.", "r²SCAN can give a metal moments that are too large, or that the real one lacks, and can choose the wrong order."], "structure": {"cell": {"a": 6.317, "b": 3.531, "c": 7.461}, "sites": [["Ta", "4c", 0.0353, 0.25, 0.1721], ["Mn", "4c", 0.1373, 0.25, 0.5617], ["Si", "4c", 0.264, 0.25, 0.8695]], "relaxed_in": "r²SCAN", "starting_structure": "a calculated one from the Open Quantum Materials Database"}, "values": {"plasma_frequency_eV": 2.2, "rms_fermi_velocity_1e5_m_per_s": 3.24, "resistivity_times_mean_free_path_1e-16_ohm_m2": 35.3, "lowest_plasma_frequency_eV": 2.09, "highest_plasma_frequency_eV": 2.3, "resistivity_times_mean_free_path_along_best_axis_1e-16_ohm_m2": 31.9, "resistivity_times_mean_free_path_along_worst_axis_1e-16_ohm_m2": 38.2, "spin_polarisation_of_current_percent": -31}, "ground_state": {"method": "r²SCAN", "program": "dft", "energy_above_hull_meV_per_atom": 0, "magnetic_order": "ferromagnetic"}, "notes_on_the_results": {"notes": ["The plasma frequency is 2.30 eV along b, 2.21 along c and 2.09 along a, with a root mean square of 2.20.", "The resistivity times λ is 31.9 × 10⁻¹⁶ Ω m² along b, 36.5 along c and 38.2 along a, with a harmonic mean of 35.3.", "The mean plasma frequency is 1.29 eV for the majority spin and 1.78 eV for the minority spin, which add in squares. In these sums the two spins have 0.08 and 0.16 states per eV and atom, with root-mean-square velocities of 3.26 and 3.23 × 10⁵ m/s. With one relaxation time, the current's spin polarisation is 31%, in favour of the minority spin."]}, "run_times": {"this_property": ["r²SCAN single point with band energies, 9 runs (12 atoms, 540 k-points, spin-polarised): from 13 s (bands at 90 k-points) to 58 s (bands at 469 k-points) on 16 vCPUs, summing to 4.9 min.", "BoltzTraP2, band interpolation and Boltzmann transport, 4 runs (12 atoms): from 5 s (11 bands, 90 irreducible k-points) to 11 s (12 bands, 1,408 irreducible k-points) on 4 vCPUs (AMD EPYC), summing to 28 s.", "Together these used 80 vCPU-minutes."]}}